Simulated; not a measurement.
{"formula": "TaSbO5", "space_group": "C2/c", "property": "Mössbauer parameters", "of": {"nucleus": "121Sb"}, "method": {"name": "r²SCAN", "program": "dft", "known_error": "In our tests its isomer shifts missed 16 measured ones by 0.5 mm/s on average, and its quadrupole couplings missed 83 measured ones of various elements, three of them Sb's, by 10% in the median."}, "notes": ["The parameters are for atoms at rest. Velocities are for the γ ray of 37.13 keV. The coupling is eQVzz, for the ground level's tabulated quadrupole moment Q of −543 mb (Stone, IAEA, INDC(NDS)-0833, 2021).", "The isomer shift is against InSb, from the density at the nucleus by a straight line that is fitted to the measured shifts of 16 sites. In our tests that line put InSb itself at +0.47 mm/s, and not at zero. How well it ranks similar crystals hasn't been tested.", "Spin–orbit coupling is left out, which can move the gradients at and beside Ta and Sb. In our tests it moved some heavy elements' by next to nothing, and Bi's in Bi₂Se₃ by over half.", "Where the asymmetry is near 1, the signs and Vzz's axis say little.", "The remaining notes are on the crystal's structure and ground state.", "In a wide-gap oxide of Ti, V, Nb, Ta, Mo or W, the gap in r²SCAN is typically 0 to 15% below the measured edge of absorption, by our tests."], "caution": "The crystal's structure or ground state is in some doubt; see the notes after the results.", "structure": {"cell": {"a": 8.423, "b": 6.19, "c": 7.207, "beta": 115}, "sites": [["Ta", "4e", 0, 0.4673, 0.25], ["Sb", "4a", 0, 0, 0], ["O", "4e", 0, 0.1252, 0.25], ["O", "8f", 0.0129, 0.313, 0.9568], ["O", "8f", 0.2483, 0.4683, 0.3666]], "relaxed_in": "r²SCAN", "starting_structure": "a calculated one from the Alexandria database"}, "values": {"sites": {"Sb": {"isomer_shift_mm_per_s": 9.11, "quadrupole_coupling_mm_per_s": -4.42, "Vzz_1e21_V_per_m2": 10.1, "asymmetry": 0.83, "Vzz_axis": "at 88° to its shortest bond (to O)"}}}, "ground_state": {"method": "r²SCAN", "program": "dft", "energy_above_hull_meV_per_atom": 13, "magnetic_order": "none"}, "notes_on_the_results": {"notes": ["By Löwdin's projections, Sb's valence shell holds 0.94 s and 1.72 p electrons, of which the p orbital along the axis of Vzz holds 0.56 electrons, and the two across it 0.58 each on average. These counts move charge from anions to cations, so they compare only between sites with like neighbours, and to about 0.03 electron. In our tests an imbalance of under 0.2 electron followed the gradient poorly. In a few test crystals an s electron was worth about −19 mm/s of shift, and a p electron +1.", "The remaining notes are on the crystal's structure and ground state.", "The crystal lies 13 meV per atom above another structure of this formula, one from our own calculations in space group Cc."]}, "run_times": {"this_property": ["r²SCAN single point with electric field gradients (14 atoms, 245 k-points): 13 s on 4 vCPUs (AMD EPYC).", "r²SCAN single point (14 atoms, 245 k-points): 21 s on 4 vCPUs (AMD EPYC).", "Together these used 2.3 vCPU-minutes."]}}